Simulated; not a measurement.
{"formula": "Ba3NdRu2O9", "space_group": "P6_3/m", "property": "relaxed structure and formation energy", "method": {"name": "r²SCAN", "program": "our DFT code", "known_error": "On compounds of trivalent lanthanides with 4f in the core in our tests, it missed measured volumes by 1.5% and five formation enthalpies by 0.1 eV per atom on average. Its competing phases and elements may have used any of our builds. Put on one zero, their energies agreed within 0.13 meV per atom in nine of ten, but about one magnetic run in fifty ended in another state."}, "notes": ["The hull is built from a list of measured and predicted phases of these elements, in the same method. Most of those were relaxed by a learned potential and then loosely by DFT, which in a few left the potential's cell as it was.", "A label such as Ba1 counts that element's sites, in the structure's order.", "The formation energy is relative to bcc Ba, double hcp Nd, hcp Ru and O₂ molecules.", "Nd is calculated as trivalent, with its 4f electrons held in the core, so their moment and levels are left out. Its PAW file is pslibrary's, regenerated with an added f projector that was set by agreement with VASP.", "Holding 4f in the core leaves false steps in formation energy from one lanthanide to the next. In our tests against measurement, and relative to La₂O₃, the sesquioxides in plain r²SCAN are bound too weakly by 0.4 eV for each Pr, 0.25 for Nd and 0.1 for Sm, and too strongly by up to 0.1 for Tb to Er and 0.2 for Tm. Gd's and Lu's, with 4f in the valence, are 0.15 and 0.2 too weak on that scale. The steps are smaller in alloys. The energy above the hull mostly cancels these steps. A frozen 4f shell overstates the lanthanides' contraction. In our r²SCAN tests against measured cells, insulators' volumes were typically 2% too large with Pr or Nd and 1 to 2% too small with Dy to Tm, against 0.5% too large with Y, La or Lu.", "Its gap is called direct or indirect in the zone of the magnetic cell, which is twice as large as the crystal's primitive cell and folds its bands.", "The calculation leaves out spin–orbit coupling, which is strong on Ru, and can change or remove the moments, and with them the order and any gap.", "r²SCAN can choose the wrong magnetic order, or give one to a crystal that really has none."], "caution": "Some of these results are doubtful; see the notes after them.", "values": {"formation_energy_eV_per_atom": -2.45, "energy_above_hull_meV_per_atom": 0, "band_gap_eV": 0.61, "gap_is_direct": true, "least_direct_gap_eV": 0.61, "density_g_per_cm3": 6.55, "volume_Å3_per_atom": 15.24, "magnetic_order_without_4f_moments": "antiferromagnetic", "kind_of_order_is_decided_in_this_method": true, "net_moment_without_4f_moments_μB_per_formula_unit": 0.0, "dimensions_of_bonding": 3, "is_polar": false, "nearest_neighbours_Å": {"Ru–O": 1.92, "Nd–O": 2.31, "Ba–O": 2.81}, "neighbours": {"Ba1": "12 O (3 at 2.87, 6 at 2.96 and 3 at 3.09 Å) [BaO₁₂ anticuboctahedron]", "Ba2": "12 O at 2.81 to 3.38 Å [BaO₁₂ cuboctahedron]", "Nd": "6 O at 2.31 Å [NdO₆ octahedron]", "Ru": "6 O (3 at 1.92 and 3 at 2.05 Å) and 1 Ru at 2.56 Å [RuO₆ octahedron, angles 85 to 93°]", "O1": "2 Ru at 2.05 Å (77° apart) and 4 Ba (2 at 2.81, 1 at 2.87 and 1 at 3.09 Å)", "O2": "1 Ru at 1.92 Å, 1 Nd at 2.31 Å and 4 Ba at 2.87 to 3.38 Å"}, "shortest_distances_of_other_pairs_Å": {"Ba–Ru": 3.55, "Ba–Nd": 3.71}, "lowest_mixture_of_other_formulas": [{"formula": "Ba2NdRuO6", "space_group": "C2/m", "share_of_atoms": 0.667, "formation_energy_eV_per_atom": -2.649, "structure_is_from": "the Materials Project"}, {"formula": "BaRuO3", "space_group": "P6_3/mmc", "share_of_atoms": 0.333, "formation_energy_eV_per_atom": -2.047, "structure_is_from": "the Materials Project"}], "energy_above_that_mixture_meV_per_atom": -1}, "measured": ["Measured at an unlisted temperature, in space group P6_3/mmc: a = 5.924 Å and c = 14.764 Å (Doi et al., Journal of Solid State Chemistry 161, 113, 2001; COD 1525915). The relaxed volume is 1.9% larger. The relaxed crystal is less symmetric than the measured one: its atoms are displaced by up to 0.12 Å.", "The calculation began from the structure of COD 1525916 (Journal of Solid State Chemistry 161, 113, 2001).", "Measured on Ba3NdRu2O9 (P63/mmc): volume 14.96 Å³/atom (diffraction)."], "structure": {"cell": {"a": 5.962, "c": 14.855}, "sites": [["Ba", "2a", 0, 0, 0.25], ["Ba", "4f", "1/3", "2/3", 0.1068], ["Nd", "2b", 0, 0, 0], ["Ru", "4f", "1/3", "2/3", 0.664], ["O", "6h", 0.4928, 0.0224, 0.25], ["O", "12i", 0.1574, 0.3558, 0.5936]], "relaxed_in": "r²SCAN", "before_relaxation": {"source": "a measured one from the Crystallography Open Database", "space_group": "C2/c", "cell": {"a": 5.917, "b": 10.243, "c": 14.766, "beta": 90.82}, "sites": [["Ba", "4e", 0, 0.003, 0.25], ["Ba", "8f", 0.0038, 0.3313, 0.5989], ["Nd", "4a", 0, 0, 0], ["Ru", "8f", 0.006, 0.3317, 0.164], ["O", "4e", 0, 0.4853, 0.25], ["O", "8f", 0.0188, 0.179, 0.0926], ["O", "8f", 0.2165, 0.408, 0.417], ["O", "8f", 0.2346, 0.2583, 0.2554], ["O", "8f", 0.2464, 0.0891, 0.9012]]}}, "notes_on_the_results": {"notes": ["DFT reaches this structure both by itself and after a learned potential has taken the relaxation's first steps. No distortion of lower symmetry was looked for, except any that an order of spins or orbitals brings, so the crystal may be unstable against one.", "The crystal's relaxation began in space group C2/c with 30 atoms in the primitive cell, and ended within 0.03 Å of the higher symmetry of space group P6_3/m.", "Through its 12 O, Ba1 shares faces with 6 Ba, 2 Nd and 6 Ru, and corners with 12 Ba. Through its 12 O, Ba2 shares faces with 7 Ba, 3 Nd and 4 Ru, and corners with 9 Ba and 3 Ru. Through its 6 O, Nd shares faces with 8 Ba, and corners with 6 Ru. Through its 6 O, Ru shares faces with 7 Ba and 1 Ru, and corners with 3 Ba and 3 Nd.", "Another structure of this formula, a measured one (COD 1525915) in space group P6_3/mmc, is level with the crystal, and has nearly the same volume.", "Without a U, the gap in r²SCAN of a compound with moments on an open d shell can be several times too narrow."]}, "run_times": {"relaxation_and_ground_state": ["The learned potential PET-OMat, first guess at the structure, which DFT may not use (30 atoms): 12 s on 4 vCPUs (AMD EPYC).", "Our DFT code, r²SCAN single point, 14 runs (spin-polarised): from 12 s (30 atoms, 24 k-points) to 1.9 min (60 atoms, 24 k-points, light settings) on 16 vCPUs, summing to 7.3 min.", "Our DFT code, r²SCAN single point (30 atoms, 32 k-points, light settings): 16 s on 4 vCPUs (AMD EPYC).", "Our DFT code, r²SCAN relaxation, 8 runs: from 26 s (30 atoms, 24 k-points, spin-polarised, 6 steps) to 95 s (60 atoms, 48 k-points, spin-polarised, 2 steps) on 16 vCPUs (AMD EPYC), summing to 6.8 min.", "Our DFT code, r²SCAN single point with band energies, 2 runs (60 atoms, 48 k-points, spin-polarised): 85 s (bands at 14 k-points) and 3.4 min (bands at 86 k-points) on 16 vCPUs (AMD EPYC).", "Together these used 5.1 vCPU-hours."]}}